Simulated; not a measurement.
{"formula": "La5RhSe4", "space_group": "I4/mmm", "property": "band gap", "method": {"name": "HSE06, without phonons or spin–orbit coupling", "program": "dft", "known_error": "In our tests HSE06 closed several narrow gaps, of up to 0.3 eV, and an optical one of 0.75 eV. A zero can also be false where the real crystal has a lower symmetry."}, "notes": ["The calculation keeps the crystal's symmetry, so it could miss a gap that needs orbitals or charges to order, or atoms to pair."], "structure": {"cell": {"a": 4.301, "c": 30.102}, "sites": [["La", "2a", 0, 0, 0], ["La", "4e", 0, 0, 0.2033], ["La", "4e", 0, 0, 0.4078], ["Rh", "2b", 0, 0, 0.5], ["Se", "4e", 0, 0, 0.1018], ["Se", "4e", 0, 0, 0.305]], "relaxed_in": "r²SCAN+rVV10", "starting_structure": "a calculated one from the Alexandria database"}, "values": {"band_gap_eV": 0.0}, "ground_state": {"method": "r²SCAN+rVV10", "program": "dft", "energy_above_hull_meV_per_atom": 31, "band_gap_eV": 0.0, "magnetic_order": "none"}, "run_times": {"this_property": ["HSE06 single point with band energies (10 atoms, 49 k-points, bands at 10 k-points): 39 s on 16 vCPUs (AMD EPYC).", "HSE06 single point (10 atoms, 49 k-points): 25 s on 16 vCPUs (AMD EPYC).", "Together these used 17 vCPU-minutes."]}}